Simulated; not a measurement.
{"formula": "ZnS", "space_group": "P6_3mc", "property": "band gap under pressure", "method": {"name": "r²SCAN, from cells of slightly less and more volume with the shape and atoms relaxed, at 0 K", "program": "dft", "known_error": "In our tests of r²SCAN on nine mostly stiff crystals without moments, the gap's dE/d ln V was on average 1.0 eV from the measured one and its dE/dP 7 meV per GPa, though a soft crystal's error per GPa can be many times that."}, "notes": ["The remaining notes are on the crystal's structure and ground state.", "The gap in r²SCAN is typically 20 to 30% too narrow, by our tests."], "values": {"gap_slope_with_pressure_meV_per_GPa": 58.9, "gap_slope_with_log_volume_eV": -4.62, "least_direct_gap_slope_with_log_volume_eV": -4.62, "hydrostatic_bulk_modulus_GPa": 78.4}, "measured": ["Measured on ZnS (phase not stated): bulk modulus 77.6 GPa.", "Measured on ZnS (zincblende, F-43m): bulk modulus 77.6 GPa.", "Measured on ZnS (sphalerite, F-43m): bulk modulus 75.2 GPa (isotropic polycrystal average).", "Measured on ZnS (β, F-43m): pressure slope of the gap 57 meV/GPa.", "Measured on ZnS (phase not stated): pressure slope of the gap 57 meV/GPa.", "Measured on ZnS (phase not stated): pressure slope of the gap 64 meV/GPa (linear coefficient)."], "structure": {"cell": {"a": 3.809, "c": 12.466}, "sites": [["Zn", "2a", 0, 0, 0], ["Zn", "2b", "1/3", "2/3", 0.25], ["S", "2a", 0, 0, 0.1871], ["S", "2b", "1/3", "2/3", 0.4375]], "relaxed_in": "r²SCAN", "starting_structure": "a measured one from the Crystallography Open Database"}, "ground_state": {"method": "r²SCAN", "program": "dft", "energy_above_hull_meV_per_atom": 0, "band_gap_eV": 2.74, "magnetic_order": "none"}, "notes_on_the_results": {"notes": ["With 2% less and more volume (steps of 0.02 in ln V), and the shape and atoms relaxed, the pressure changes by +1.64 and −1.50 GPa, which is a bulk modulus of 78.4 GPa. Each 1% of volume changes a by 0.34% and c by 0.32%.", "The r²SCAN gap changes by +93 meV when squeezed and by −92 meV when stretched, so dE/d ln V is −4.62 eV and dE/dP is 58.9 meV per GPa.", "The gap stays direct, so the least direct gap has nearly the same slope."]}, "run_times": {"this_property": ["r²SCAN relaxation in a fixed cell, 5 runs (8 atoms, 300 k-points): from 7 s (1 step) to 19 s (5 steps) on 4 vCPUs, summing to 66 s.", "r²SCAN single point with band energies, 3 runs (8 atoms, 72 k-points, bands at 38 k-points): 10 to 11 s each on 4 vCPUs (Intel Xeon), summing to 31 s.", "Together these used 6.5 vCPU-minutes."]}}